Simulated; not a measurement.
{"material": "amorphous Si₆₉B₃₁ oxynitride with 45% N", "nominal_atomic_percent": {"B": 12.37, "N": 27.04, "O": 33.05, "Si": 27.53}, "how_its_cells_were_made": "The learned potential PET-MAD-S 1.6 cooled 6 melts of about 101 atoms (starting temperature 3800 to 4300 K) at 100 to 120 K/ps, with its pressure corrected to DFT's, to 45% of their starting temperature, and then to 300 K in a few ps. VASP, in r²SCAN+rVV10 without spin, then relaxed each glass's atoms and volume at 0 K. Springs kept the hot anions from pairing. So fast a quench leaves more disorder than a real glass has, and the composition may really crystallise or unmix.", "caution": "Some of these results are doubtful; see the notes after them.", "cells": 6, "density": {"method": "The volume that VASP's r²SCAN+rVV10 gave after the learned potential's quench.", "known_error": "It was 4% from the measured density (root mean square) in 45 oxide glasses and dense films.", "g_per_cm3": 2.42}, "thermal_conductivity": {"method": "Calculated by the harmonic theory of Allen and Feldman, in r²SCAN+rVV10 without spin, by our plane-wave PAW DFT code. That relaxed each cell's atoms again at its volume, to 0.003 eV/Å, and found its force constants by perturbation theory, at 500 eV and Γ. They were interpolated to 4×4×4 wavevectors, with the long-ranged forces of the Born charges. A mode's diffusivity sums its couplings to the others by the heat flux, and we gave that sum's delta function a Gaussian's standard deviation of 1.8 to 1.9 meV, which is four spacings of the lower half of the modes. The modes have Bose–Einstein statistics, and the structure is frozen at every temperature. Anharmonicity, the long free paths of sound waves, any electrons' heat and a film's interfaces are left out.", "known_error": "It usually reads low, and it failed its check on films. For about 55 bulk oxide glasses at room temperature, it gave a median 0.8 of the measured value, and 0.65 to 1.1 for eight in ten. About a quarter of those were measured as diffusivities, which we multiplied by our own heat capacities. For 19 oxide and nitride films the median was 0.8 too, but that range was 0.5 to 1.6, and it predicted the changes between one laboratory's films no better than assuming none. In–Zn and In–Ga–Zn oxides read 0.45 to 0.75, and no oxide of Hf or Zr could be checked. Other temperatures are nearly unchecked, and the cold values can be much lower still, as Si₃N₄'s was at 100 K.", "numerical_tests": "In tests on three to fourteen oxide cells each, other k-points, a higher cutoff or HSE06 moved the value at 300 K by under 2%. Twice the atoms moved Al₂O₃'s by 2%, and SiO₂'s by −1 ± 8%. VASP's force constants, with our own sum, agreed within 3% in two cells.", "cautions": ["Some of these results are doubtful; see the notes after them."], "at_300_k_w_per_m_k": 0.955, "its_standard_error_over_the_cells": 0.04, "by_cell_at_300_k_w_per_m_k": {"1": 0.93, "2": 0.945, "3": 0.976, "4": 1.11, "5": 0.921, "6": 0.848}, "thermal_diffusivity_at_300_k_mm2_per_s": 0.527, "by_temperature_w_per_m_k": {"100 K": 0.395, "150 K": 0.597, "200 K": 0.75, "250 K": 0.866, "300 K": 0.955, "400 K": 1.08, "500 K": 1.16, "600 K": 1.21}, "notes_on_the_results": {"cautions": ["In cell 4, halving or doubling the Gaussian changes the value at 100 K by 11%."]}}, "minimum_thermal_conductivity": {"method": "Cahill and Pohl's formula, for comparison, with the speeds of sound from Voigt's averages of VASP's r²SCAN+rVV10 elastic constants. For those a learned potential proposed how the ions follow a strain.", "known_error": "For about 75 oxides and nitrides, the value at 300 K was a median 1.0 times the measured one, and 0.7 to 1.6 for eight in ten. Such cells' Young's moduli average about a fifth under the measured ones, so the speeds are probably a tenth low.", "longitudinal_and_transverse_speeds_km_per_s": [7.5, 4.39], "at_300_k_w_per_m_k": 1.3, "at_high_temperature_w_per_m_k": 1.7}, "thermodynamics": {"method": "Our harmonic sums over the same r²SCAN+rVV10 modes of our DFT code, at constant volume.", "known_error": "They weren't checked against measurements. They leave out anharmonicity, expansion, the glass transition and the configurational entropy.", "heat_capacity_j_per_g_k": {"100 K": 0.222, "150 K": 0.377, "200 K": 0.517, "250 K": 0.64, "300 K": 0.747, "400 K": 0.912, "500 K": 1.03, "600 K": 1.11}, "vibrational_entropy_at_300_k_j_per_k_and_mole_of_atoms": 11.4, "zero_point_energy_mev_per_atom": 116.0}, "vibrations": {"method": "Our sums over the same harmonic r²SCAN+rVV10 modes and Allen–Feldman diffusivities of our DFT code, with the cells pooled. A participation ratio is 1 where all atoms share a mode's energy equally.", "known_error": "They weren't checked against measurements. In four cells of various glasses, VASP's wavenumbers agreed within about 5 cm⁻¹ (root mean square). So small a cell describes the lowest band poorly, and overstates a localised mode's participation ratio.", "columns": ["per cent of the modes", "their mean diffusivity in mm²/s", "per cent of the conductivity at 300 K", "their mean participation ratio at Γ", "per cent of the infrared intensity at Γ, by the Born charges of every cell"], "by_wavenumber_per_cm": {"0 to 100": [2.9, 1.123, 11.3, 0.37, 0.0], "100 to 200": [9.4, 0.737, 23.1, 0.43, 0.3], "200 to 300": [10.9, 0.624, 21.2, 0.44, 0.7], "300 to 400": [11.7, 0.551, 17.9, 0.47, 2.7], "400 to 500": [10.7, 0.413, 10.7, 0.43, 4.9], "500 to 600": [7.0, 0.369, 5.2, 0.4, 3.6], "600 to 700": [8.1, 0.33, 4.4, 0.3, 3.8], "700 to 800": [7.1, 0.276, 2.6, 0.32, 6.8], "800 to 900": [6.7, 0.182, 1.3, 0.22, 11.9], "900 to 1000": [6.3, 0.175, 0.9, 0.18, 14.2], "1000 to 1100": [6.2, 0.195, 0.7, 0.18, 14.4], "1100 to 1200": [5.1, 0.205, 0.5, 0.14, 13.0], "1200 to 1300": [3.2, 0.22, 0.2, 0.11, 9.2], "1300 to 1400": [2.3, 0.188, 0.1, 0.08, 6.1], "1400 to 1500": [1.4, 0.127, 0.0, 0.05, 3.5], "1500 to 1600": [0.4, 0.044, 0.0, 0.03, 1.3], "1800 to 1900": [0.2, 0.029, 0.0, 0.02, 1.2], "1900 to 2000": [0.3, 0.044, 0.0, 0.02, 2.3]}}, "dielectric_response": {"method": "Perturbation theory in r²SCAN+rVV10 by our DFT code, on a shifted 2×2×2 mesh, with the ions' part from the harmonic modes at Γ. One soft mode can dominate that part in a cell, so these are medians over every cell.", "known_error": "These weren't themselves checked against measurements. In 356 oxide cells both constants were a median 2% above those of a method in VASP, whose static constant erred by about 25% against measured oxides. That one was 1.6 to 1.8 times too high for five of nine films with much La or Zr, and only 0.4 to 0.6 of the four highest measured constants, those of Nb₂O₅, SrTa₂O₆, LaLuO₃ and a bismuth borate.", "electronic_dielectric_constant": 2.82, "static_dielectric_constant": 5.21, "mean_born_charges_e": {"B": 2.03, "N": -2.06, "O": -1.75, "Si": 3.24}}, "notes_on_the_results": {"caution": ["In these cells, as last relaxed in r²SCAN+rVV10 by our DFT code, boron has only two neighbours within 2 Å at 10 of 75 sites. The learned potential's fast quench often leaves such atoms, which a real glass needn't have. In r²SCAN+rVV10, cells with them typically have a harmonic mode at 1,800 to 2,100 cm⁻¹, which cells without them lack."]}, "run_times": ["r²SCAN+rVV10 relaxation, perturbation theory with a field and Allen–Feldman sums in our DFT code, 6 runs (98 to 103 atoms): 298 to 414 s each on 16 vCPUs (AMD EPYC)."]}